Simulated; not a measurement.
{"material": "amorphous Hf₇₄La₂₆ oxynitride with 41% N", "family": "amorphous high-κ oxides", "design": {"base": "Hf", "second": "La", "second_percent": 26, "third": null, "third_percent": 0, "fourth": null, "fourth_percent": 0, "nitrogen": 41}, "nominal_atomic_percent": {"Hf": 29.0, "La": 10.19, "N": 24.93, "O": 35.88}, "method": "The learned potential PET-MAD-S 1.6 cooled 6 melts of about 98 atoms (starting temperature 4400 to 4500 K) at 97 to 99 K/ps, with its pressure corrected to DFT's, to 45% of their starting temperature, and then to 300 K in a few ps. r²SCAN+rVV10 then relaxed each glass's atoms and volume at 0 K. Springs kept the hot anions from pairing. So fast a quench leaves more disorder than a real glass has, and the composition may really crystallise or unmix. VASP then calculated the cells in r²SCAN+rVV10 at one k-point, without spin. A cell counts as relaxed if no force is over 0.15 eV/Å. A learned potential proposes how the ions follow a strain or a field, and directions in which it slides are pinned. That can leave one cell's modulus a fifth too high. The moduli are Voigt's averages, an upper bound. Neighbours are counted within 1.32 times the cation's usual distance to its three nearest anions, and their means are over the cations. The mean bond length averages each kind of bond's median. The formation energy is from the elements' crystals and molecules, whose runs had their own cutoff and k-meshes, with no correction. The electrons' responses are plain r²SCAN's. The spectrum is of independent electrons on a finer mesh, with the empty bands raised by HSE06's shift. Tauc's line is fitted where α is 30,000 to 200,000 per cm, and no gap is given where it ends well below the cells' lowest transitions. The index is at 633 nm, from ε∞ in a finite field, with that spectrum's dispersion.", "check_against_measurements": {"summary": "Against measurements on dense films and bulk glasses of oxides and oxynitrides, this method's mean error, and its root-mean-square error in a change, were: density 1% low and 5% (45 cases); Young's modulus 18% low and 21% (29 cases); index 1% high and 3% (34 cases); dielectric constant κ 3% low and 37% (76 cases); Tauc gap 13% low and 23% (31 cases, and 1 with no value). Over amorphous materials of all sorts, they were 1% high and 2% for 50 bond lengths, and 1% high and 13% for 53 coordination numbers. No formation energy or thermal conductivity was compared.", "properties": {"density": {"bar": "met", "least_change_taken_as_resolved": "12%"}, "Young's modulus": {"bar": "missed, with an error in a change of 21% (23% among films), against a bar of 11% and 64% for predicting no change", "least_change_taken_as_resolved": "26%"}, "refractive index": {"bar": "missed, with an error in a change of 4.1% among films, against a bar of 3.5% and 19% for predicting no change", "least_change_taken_as_resolved": "7%"}, "dielectric constant κ": {"bar": "missed, with an error in a change of 37% (45% among films), against a bar of 15% and 90% for predicting no change", "least_change_taken_as_resolved": "57%"}, "Tauc gap": {"bar": "missed, with an error in a change of 23%, against a bar of 9% and 39% for predicting no change", "least_change_taken_as_resolved": "26%"}, "mean bond length": {"bar": "missed, with an error in a change of 2.7% among films, against a bar of 2% and 22% for predicting no change", "least_change_taken_as_resolved": "4%"}, "mean coordination number": {"bar": "missed, with an error in a change of 13% (15% among films), against a bar of 10% and 69% for predicting no change", "least_change_taken_as_resolved": "17%"}}}, "density_g_per_cm3": {"mean": 8.77, "standard_error": 0.073, "cells": 6}, "youngs_modulus_gpa": {"mean": 130.492, "standard_error": 9.931, "cells": 6}, "refractive_index": {"mean": 2.37, "standard_error": 0.018, "cells": 4}, "static_dielectric_constant": {"mean": 23.35, "standard_error": 1.301, "cells": 4}, "tauc_gap_ev": {"mean": 3.301, "standard_error": 0.028, "cells": 4}, "mean_coordination": {"mean": 5.9, "standard_error": 0.062, "cells": 6}, "mean_bond_length_angstrom": {"mean": 2.239, "standard_error": 0.007, "cells": 6}, "formation_energy_ev_per_atom": {"mean": -2.878, "standard_error": 0.01, "cells": 6}, "reuss_lower_bound_on_youngs_modulus_gpa": 116.889, "neighbours": {"Hf": {"N": {"number": 2.735, "median_distance_angstrom": 2.135}, "O": {"number": 2.894, "median_distance_angstrom": 2.107}}, "La": {"N": {"number": 2.117, "median_distance_angstrom": 2.57}, "O": {"number": 4.55, "median_distance_angstrom": 2.499}}, "N": {"Hf": {"number": 3.185, "median_distance_angstrom": 2.135}, "La": {"number": 0.87, "median_distance_angstrom": 2.57}}, "O": {"Hf": {"number": 2.332, "median_distance_angstrom": 2.107}, "La": {"number": 1.294, "median_distance_angstrom": 2.499}}}, "spectrum": {"note": "Near and below the gap it includes the defect states that so fast a quench leaves.", "photon_energy_ev": [2.3, 2.8, 3.3, 3.8, 4.3, 4.8, 5.3, 5.8, 6.3], "epsilon_2": [0.0, 0.0, 0.033, 0.495, 1.539, 2.791, 4.04, 4.888, 5.184]}, "notes_on_the_results": {"remarks": ["Cell 3's response to a field is kept, but is doubtful. ", "HSE06's highest filled and lowest empty levels at Γ, which may be a defect's, lie 3.32, 3.13, 3.02, 3.29 eV apart in the cells. It puts the six levels on each side of the gap 0.80 eV further apart, on average, than r²SCAN does.", "Tauc's line is fitted to the cells' mean r²SCAN spectrum of independent electrons, raised by that much, where α is 30,000 to 200,000 cm⁻¹. α first reaches 10,000 cm⁻¹ at 3.55 eV and 100,000 cm⁻¹ at 4.25 eV.", "The cells' own indices are 2.421, 2.367, 2.354, 2.336, and those cells' mean density is 8.755 g/cm³."]}, "run_times": ["melt and quench on the learned potential PET-MAD-S 1.6 (with VASP's single points, to correct its pressure), 6 runs (97 to 102 atoms): 8,433 to 13,407 s each on 4 vCPUs (AMD EPYC).", "r²SCAN+rVV10 relaxation in VASP, 6 runs (97 to 102 atoms): 774 to 1,527 s each on 16 vCPUs (AMD EPYC, Intel Xeon).", "r²SCAN response to a field in VASP, 4 runs (97 to 102 atoms): 2,875 to 5,791 s each on 16 vCPUs (AMD EPYC, Intel Xeon).", "r²SCAN+rVV10 force constants in VASP, 4 runs (97 to 102 atoms): 816 to 2,062 s each on 16 vCPUs (AMD EPYC, Intel Xeon).", "r²SCAN+rVV10 elastic constants in VASP, 6 runs (97 to 102 atoms): 1,285 to 3,997 s each on 16 vCPUs (AMD EPYC, Intel Xeon).", "HSE06 levels in VASP, 4 runs (97 to 102 atoms): 435 to 543 s each on 16 vCPUs (AMD EPYC).", "r²SCAN optical spectrum in VASP, 4 runs (97 to 102 atoms): 816 to 1,554 s each on 16 vCPUs (AMD EPYC, Intel Xeon).", "a step, with no result: 4,953 s on 16 vCPUs (AMD EPYC)."]}